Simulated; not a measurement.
{"formula": "LaPd6Si4", "space_group": "P-6m2", "property": "plasma frequency and Fermi velocity", "method": {"name": "r²SCAN", "program": "The DFT code and BoltzTraP2 26.3.1", "known_error": "In our tests on 28 metals, its plasma frequencies missed the measured ones by 13% in the median and were mostly too high, most of all in the magnets Fe and FeSn, at 1.7 and 2.6 times the measured."}, "notes": ["BoltzTraP2 interpolated the bands from 252 irreducible k-points. The sums over the Fermi surface are at 300 K, without spin–orbit coupling. The plasma frequency is Drude's, unscreened. All electrons are taken to have one mean free path λ, which isn't calculated. Correlations that make electrons heavier are left out."], "structure": {"cell": {"a": 7.074, "c": 4}, "sites": [["La", "1a", 0, 0, 0], ["Pd", "3j", 0.5335, 0.4665, 0], ["Pd", "3k", 0.2001, 0.7999, 0.5], ["Si", "1c", "1/3", "2/3", 0], ["Si", "3k", 0.7993, 0.2007, 0.5]], "relaxed_in": "r²SCAN", "starting_structure": "a calculated one from the Alexandria database"}, "values": {"plasma_frequency_eV": 3.68, "rms_fermi_velocity_1e5_m_per_s": 4.62, "resistivity_times_mean_free_path_1e-16_ohm_m2": 18.3, "lowest_plasma_frequency_eV": 3.29, "highest_plasma_frequency_eV": 4.37, "resistivity_times_mean_free_path_along_best_axis_1e-16_ohm_m2": 12.2, "resistivity_times_mean_free_path_along_worst_axis_1e-16_ohm_m2": 24.4}, "ground_state": {"method": "r²SCAN", "program": "dft", "energy_above_hull_meV_per_atom": 19, "magnetic_order": "none"}, "notes_on_the_results": {"notes": ["The plasma frequency is 3.29 eV in the ab plane and 4.37 along c, with a root mean square of 3.68. On their own k-mesh, these sums have 0.38 states per eV and atom at the Fermi level.", "The resistivity times λ is 24.4 × 10⁻¹⁶ Ω m² in the ab plane and 12.2 along c, with a harmonic mean of 18.3."]}, "run_times": {"this_property": ["r²SCAN single point with band energies (11 atoms, 360 k-points, bands at 56 k-points): 28 s on 4 vCPUs (AMD EPYC).", "r²SCAN single point with band energies, 4 runs (11 atoms, 360 k-points): from 15 s (bands at 126 k-points) to 25 s (bands at 320 k-points) on 16 vCPUs (AMD EPYC), summing to 82 s.", "BoltzTraP2, band interpolation and Boltzmann transport, 3 runs (11 atoms, 6 bands): from 6 s (252 irreducible k-points) to 8 s (56 irreducible k-points) on 4 vCPUs (AMD EPYC), summing to 21 s.", "Together these used 25 vCPU-minutes."]}}